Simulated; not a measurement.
{"material": "amorphous Zr₇₂Si₁₃Ti₁₀Al₅ oxide", "family": "amorphous high-κ oxides", "design": {"base": "Zr", "second": "Si", "second_percent": 13, "third": "Ti", "third_percent": 10, "fourth": "Al", "fourth_percent": 5, "nitrogen": 0}, "nominal_atomic_percent": {"Al": 1.68, "O": 66.39, "Si": 4.37, "Ti": 3.36, "Zr": 24.2}, "method": "One cell of this glass, which learned potentials quenched from the melt and DFT then relaxed. One cell's values scatter about the glass's. Springs kept the hot anions from pairing. So fast a quench leaves more disorder than a real glass has, and the composition may really crystallise or unmix. VASP then calculated the cells in r²SCAN+rVV10 at one k-point, without spin. A cell counts as relaxed if no force is over 0.15 eV/Å. A learned potential proposes how the ions follow a strain or a field, and directions in which it slides are pinned. That can leave one cell's modulus a fifth too high. The moduli are Voigt's averages, an upper bound. Neighbours are counted within 1.32 times the cation's usual distance to its three nearest anions, and their means are over the cations. The mean bond length averages each kind of bond's median. The formation energy is from the elements' crystals and molecules, whose runs had their own cutoff and k-meshes, with no correction. The electrons' responses are plain r²SCAN's. The spectrum is of independent electrons on a finer mesh, with the empty bands raised by HSE06's shift. Tauc's line is fitted where α is 30,000 to 200,000 per cm, and no gap is given where it ends well below the cells' lowest transitions. The index is at 633 nm, from ε∞ in a finite field, with that spectrum's dispersion.", "check_against_measurements": {"summary": "Against measurements on dense films and bulk glasses of oxides and oxynitrides, this method's mean error, and its root-mean-square error in a change, were: density 1% low and 5% (45 cases); Young's modulus 18% low and 21% (29 cases); index 1% high and 3% (34 cases); dielectric constant κ 3% low and 37% (76 cases); Tauc gap 13% low and 23% (31 cases, and 1 with no value). Over amorphous materials of all sorts, they were 1% high and 2% for 50 bond lengths, and 1% high and 13% for 53 coordination numbers. No formation energy or thermal conductivity was compared.", "properties": {"density": {"bar": "met", "least_change_taken_as_resolved": "12%"}, "Young's modulus": {"bar": "missed, with an error in a change of 21% (23% among films), against a bar of 11% and 64% for predicting no change", "least_change_taken_as_resolved": "26%"}, "refractive index": {"bar": "missed, with an error in a change of 4.1% among films, against a bar of 3.5% and 19% for predicting no change", "least_change_taken_as_resolved": "7%"}, "dielectric constant κ": {"bar": "missed, with an error in a change of 37% (45% among films), against a bar of 15% and 90% for predicting no change", "least_change_taken_as_resolved": "57%"}, "Tauc gap": {"bar": "missed, with an error in a change of 23%, against a bar of 9% and 39% for predicting no change", "least_change_taken_as_resolved": "26%"}, "mean bond length": {"bar": "missed, with an error in a change of 2.7% among films, against a bar of 2% and 22% for predicting no change", "least_change_taken_as_resolved": "4%"}, "mean coordination number": {"bar": "missed, with an error in a change of 13% (15% among films), against a bar of 10% and 69% for predicting no change", "least_change_taken_as_resolved": "17%"}}}, "known_limit": "In the comparison with measurements, five of nine films with much La or Zr had a calculated κ of 1.6 to 1.8 times the measured one, though two of LaLuO₃ had a third too little. So a rise in κ that comes from adding either may not be real.", "atoms_in_the_cell": {"Al": 2, "O": 65, "Si": 4, "Ti": 3, "Zr": 24}, "density_g_per_cm3": 5.116, "youngs_modulus_gpa": 138.539, "mean_coordination": 6.333, "mean_bond_length_angstrom": 2.086, "formation_energy_ev_per_atom": -3.53, "static_dielectric_constant": 23.279, "refractive_index": 2.147, "tauc_gap_ev": 4.513, "bulk_modulus_gpa": 130.22, "shear_modulus_gpa": 52.37, "electronic_dielectric_constant": 4.455, "hse06_gap_between_levels_at_gamma_ev": 4.325, "failures": [], "structure_from_the_learned_potential": {"cubic_cell_side_angstrom": 10.49, "positions_angstrom": {"Al": [[5.146, 7.974, 2.104], [3.269, 2.367, 9.549]], "O": [[1.133, 6.753, 1.368], [9.839, 6.386, 5.956], [2.561, 6.019, 8.843], [3.147, 3.232, 8.015], [9.695, 9.259, 9.139], [6.585, 10.426, 5.232], [2.235, 1.183, 4.189], [7.138, 5.351, 6.111], [0.094, 4.544, 3.542], [0.634, 4.52, 7.522], [4.868, 8.602, 6.39], [8.291, 1.005, 10.163], [3.77, 0.655, 9.369], [6.562, 3.484, 7.905], [10.142, 0.48, 1.084], [8.789, 3.374, 9.76], [4.686, 1.354, 3.463], [4.974, 6.954, 0.446], [2.604, 9.159, 4.894], [10.414, 10.056, 3.909], [6.832, 8.596, 2.086], [1.475, 2.233, 9.711], [10.485, 6.837, 8.761], [6.358, 1.042, 8.519], [6.848, 9.41, 10.134], [5.843, 6.246, 2.644], [2.2, 2.858, 2.29], [0.507, 4.839, 10.128], [2.392, 6.278, 6.19], [4.662, 5.953, 5.233], [6.694, 4.788, 10.257], [3.271, 7.684, 2.396], [4.463, 9.583, 1.38], [4.971, 3.773, 2.881], [4.67, 3.117, 10.371], [1.06, 7.231, 4.125], [1.888, 10.094, 2.134], [1.406, 8.741, 7.483], [4.857, 3.481, 5.672], [9.174, 5.36, 1.523], [10.335, 2.989, 1.445], [9.641, 2.045, 3.737], [7.152, 7.893, 4.912], [3.09, 5.143, 0.858], [4.571, 8.731, 9.148], [5.268, 5.82, 8.005], [2.563, 5.139, 3.653], [6.024, 1.106, 0.879], [7.226, 3.148, 1.618], [7.806, 7.048, 0.217], [4.473, 0.731, 6.574], [1.663, 8.568, 10.023], [0.037, 1.337, 5.924], [2.079, 0.614, 7.165], [9.339, 8.403, 2.052], [4.937, 8.675, 3.876], [10.014, 1.401, 8.423], [7.115, 2.789, 4.235], [8.042, 1.351, 6.632], [7.969, 5.354, 3.702], [9.3, 9.426, 6.254], [7.805, 6.089, 8.286], [2.071, 3.562, 5.682], [7.683, 0.566, 2.865], [7.306, 8.617, 7.8]], "Si": [[1.026, 5.514, 8.742], [6.671, 5.065, 7.62], [0.553, 8.44, 8.856], [5.914, 8.943, 5.197]], "Ti": [[6.311, 1.874, 2.703], [5.119, 10.288, 10.335], [10.09, 1.918, 10.226]], "Zr": [[3.482, 10.211, 3.325], [5.078, 4.796, 1.053], [1.11, 2.336, 7.407], [0.72, 1.344, 2.644], [2.882, 7.13, 0.247], [0.843, 5.31, 5.245], [8.171, 9.986, 1.194], [6.813, 2.617, 9.95], [8.322, 7.405, 6.454], [3.622, 9.779, 7.591], [1.223, 4.675, 1.771], [8.693, 0.586, 4.856], [7.926, 6.904, 2.309], [3.656, 4.89, 6.951], [0.795, 8.393, 2.559], [0.891, 10.001, 5.827], [8.284, 0.02, 8.245], [3.253, 3.039, 4.044], [8.884, 5.371, 10.045], [6.094, 4.848, 4.361], [3.216, 7.11, 4.43], [8.817, 3.679, 2.881], [6.36, 7.548, 9.314], [6.037, 1.828, 6.524]]}}, "structure_relaxed_by_dft": {"cubic_cell_side_angstrom": 10.473, "positions_angstrom": {"Al": [[5.14, 7.96, 2.108], [3.266, 2.366, 9.541]], "O": [[1.134, 6.754, 1.362], [9.827, 6.368, 5.934], [2.563, 6.007, 8.825], [3.149, 3.228, 8.008], [9.664, 9.237, 9.146], [6.571, 10.408, 5.225], [2.221, 1.179, 4.181], [7.123, 5.337, 6.103], [0.099, 4.529, 3.524], [0.628, 4.513, 7.502], [4.85, 8.569, 6.372], [8.269, 1.014, 10.153], [3.752, 0.651, 9.356], [6.545, 3.475, 7.902], [10.132, 0.466, 1.073], [8.78, 3.377, 9.717], [4.682, 1.345, 3.473], [4.974, 6.952, 0.457], [2.589, 9.145, 4.877], [10.388, 10.041, 3.896], [6.819, 8.587, 2.084], [1.476, 2.238, 9.693], [10.47, 6.828, 8.744], [6.33, 1.035, 8.514], [6.834, 9.408, 10.109], [5.828, 6.242, 2.653], [2.2, 2.848, 2.271], [0.515, 4.83, 10.113], [2.386, 6.268, 6.192], [4.665, 5.957, 5.246], [6.685, 4.806, 10.224], [3.273, 7.672, 2.399], [4.454, 9.567, 1.38], [4.976, 3.75, 2.869], [4.672, 3.113, 10.355], [1.065, 7.205, 4.12], [1.888, 10.076, 2.122], [1.39, 8.728, 7.467], [4.846, 3.473, 5.659], [9.166, 5.356, 1.526], [10.308, 2.976, 1.43], [9.639, 2.052, 3.734], [7.145, 7.868, 4.892], [3.097, 5.14, 0.862], [4.565, 8.714, 9.136], [5.265, 5.815, 8.002], [2.577, 5.122, 3.656], [6.004, 1.102, 0.886], [7.197, 3.166, 1.598], [7.808, 7.06, 0.216], [4.454, 0.712, 6.571], [1.673, 8.566, 10.001], [0.026, 1.334, 5.914], [2.071, 0.61, 7.145], [9.326, 8.383, 2.064], [4.933, 8.667, 3.866], [10.0, 1.381, 8.414], [7.11, 2.776, 4.219], [8.02, 1.354, 6.634], [7.957, 5.34, 3.703], [9.283, 9.414, 6.249], [7.805, 6.084, 8.27], [2.069, 3.548, 5.676], [7.679, 0.586, 2.849], [7.278, 8.605, 7.775]], "Si": [[1.026, 5.501, 8.722], [6.67, 5.055, 7.619], [0.547, 8.433, 8.847], [5.909, 8.921, 5.19]], "Ti": [[6.287, 1.878, 2.687], [5.105, 10.274, 10.314], [10.066, 1.909, 10.204]], "Zr": [[3.483, 10.192, 3.316], [5.085, 4.795, 1.058], [1.112, 2.326, 7.394], [0.723, 1.341, 2.631], [2.881, 7.123, 0.251], [0.849, 5.292, 5.228], [8.155, 9.964, 1.193], [6.804, 2.616, 9.926], [8.322, 7.395, 6.442], [3.597, 9.74, 7.58], [1.219, 4.67, 1.754], [8.682, 0.607, 4.856], [7.92, 6.898, 2.325], [3.658, 4.895, 6.954], [0.793, 8.385, 2.567], [0.88, 9.985, 5.81], [8.259, 0.013, 8.234], [3.244, 3.028, 4.038], [8.87, 5.372, 10.033], [6.082, 4.841, 4.362], [3.219, 7.097, 4.437], [8.8, 3.668, 2.869], [6.353, 7.534, 9.304], [6.011, 1.816, 6.511]]}}, "run_times": ["melt and quench on the learned potential PET-MAD-S 1.6 (with VASP's single points, to correct its pressure), 6 runs (98 to 101 atoms): 7,183 to 7,820 s each on 4 vCPUs (AMD EPYC).", "r²SCAN+rVV10 relaxation in VASP, 6 runs (98 to 101 atoms): 350 to 802 s each on 16 vCPUs (AMD EPYC, Intel Xeon).", "r²SCAN response to a field in VASP, 4 runs (98 to 101 atoms): 1,787 to 2,252 s each on 16 vCPUs (AMD EPYC).", "r²SCAN+rVV10 force constants in VASP, 4 runs (98 to 101 atoms): 555 to 876 s each on 16 vCPUs (AMD EPYC, Intel Xeon).", "r²SCAN+rVV10 elastic constants in VASP, 6 runs (98 to 101 atoms): 783 to 1,191 s each on 16 vCPUs (AMD EPYC, Intel Xeon).", "HSE06 levels in VASP, 4 runs (98 to 101 atoms): 148 to 414 s each on 16 vCPUs (AMD EPYC, Intel Xeon).", "r²SCAN optical spectrum in VASP, 4 runs (98 to 101 atoms): 878 to 1,172 s each on 16 vCPUs (AMD EPYC)."]}